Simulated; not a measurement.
{"material": "amorphous Ga₉₅Zn₅ oxide", "nominal_atomic_percent": {"Ga": 38.38, "O": 59.6, "Zn": 2.02}, "how_its_cells_were_made": "The learned potential PET-MAD-S 1.6 cooled 6 melts of about 99 atoms (starting temperature 2600 to 3200 K) at 58 to 71 K/ps, with its pressure corrected to DFT's, to 45% of their starting temperature, and then to 300 K in a few ps. VASP, in r²SCAN+rVV10 without spin, then relaxed each glass's atoms and volume at 0 K. Springs kept the hot anions from pairing. So fast a quench leaves more disorder than a real glass has, and the composition may really crystallise or unmix.", "cell": "Number 3 of 6. One cell's values scatter about the glass's.", "atoms_in_the_cell": {"Ga": 38, "O": 59, "Zn": 2}, "structure": {"method": "A learned potential's quench, last relaxed in r²SCAN+rVV10 by our DFT code.", "cubic_cell_side_angstrom": 10.533, "positions_angstrom": {"Ga": [[2.72, 5.05, 8.36], [3.83, 8.62, 0.58], [10.26, 6.43, 9.75], [2.92, 6.39, 2.11], [3.16, 0.89, 9.61], [2.8, 8.49, 4.2], [10.37, 9.53, 3.69], [4.63, 3.45, 3.32], [0.51, 3.47, 9.65], [7.76, 2.91, 2.79], [7.99, 2.61, 10.09], [5.88, 5.89, 2.02], [2.92, 10.15, 6.7], [10.2, 9.56, 6.72], [7.52, 10.11, 3.06], [5.19, 8.75, 8.74], [10.13, 4.39, 6.23], [7.54, 0.14, 7.82], [1.02, 2.19, 7.1], [1.99, 8.12, 8.54], [10.4, 4.8, 2.0], [5.97, 0.75, 0.34], [7.26, 5.84, 9.54], [6.54, 2.7, 5.92], [4.94, 0.53, 3.55], [2.64, 3.68, 1.18], [3.7, 2.68, 6.09], [10.24, 6.78, 4.78], [0.52, 9.01, 0.84], [2.72, 5.52, 5.29], [8.52, 7.15, 2.04], [5.31, 5.88, 7.2], [9.1, 1.64, 5.08], [5.75, 8.77, 5.69], [7.15, 5.61, 4.81], [5.31, 3.2, 8.91], [2.48, 0.72, 2.15], [0.02, 0.44, 9.39]], "O": [[6.06, 0.1, 2.08], [1.58, 1.67, 9.14], [8.81, 8.85, 2.84], [1.67, 4.99, 2.18], [0.83, 10.31, 2.37], [3.1, 10.39, 0.61], [0.98, 8.17, 4.14], [5.2, 2.04, 4.7], [8.77, 9.33, 7.96], [2.15, 7.94, 1.33], [8.85, 5.55, 5.61], [6.39, 7.09, 5.95], [7.78, 1.38, 6.49], [8.56, 1.08, 3.25], [1.49, 8.96, 6.94], [7.02, 6.76, 3.29], [0.01, 2.73, 5.53], [2.23, 4.15, 9.97], [3.5, 3.96, 4.71], [6.29, 9.95, 4.45], [3.37, 10.05, 3.38], [9.8, 10.43, 0.44], [3.64, 7.85, 9.32], [4.62, 1.97, 10.12], [1.29, 6.41, 8.72], [5.17, 2.39, 7.25], [3.47, 6.18, 6.85], [7.06, 2.34, 1.12], [9.72, 6.15, 3.05], [9.74, 2.23, 10.06], [10.49, 3.73, 7.91], [4.57, 4.84, 8.7], [2.47, 1.25, 6.07], [10.16, 4.84, 0.14], [7.9, 3.1, 4.66], [9.86, 7.54, 0.67], [10.41, 0.73, 7.58], [3.89, 8.93, 5.69], [6.16, 4.6, 6.07], [7.03, 3.97, 9.27], [3.74, 10.27, 8.31], [9.51, 3.27, 2.31], [4.58, 7.16, 1.56], [2.44, 3.6, 7.16], [10.08, 0.04, 5.13], [1.57, 2.21, 1.45], [6.31, 4.3, 3.1], [3.27, 6.72, 3.94], [6.18, 6.99, 8.53], [4.14, 4.62, 1.83], [0.91, 5.56, 5.5], [6.11, 9.54, 7.35], [7.13, 1.09, 9.36], [9.44, 8.07, 5.81], [3.98, 1.89, 2.5], [8.8, 6.33, 8.65], [1.01, 9.27, 9.58], [7.32, 6.14, 0.82], [5.5, 9.46, 10.39]], "Zn": [[10.12, 1.48, 1.61], [8.16, 7.52, 7.21]]}}, "density": {"method": "The volume that VASP's r²SCAN+rVV10 gave after the learned potential's quench.", "known_error": "It was 4% from the measured density (root mean square) in 45 oxide glasses and dense films.", "g_per_cm3": 5.29}, "thermal_conductivity": {"method": "Calculated by the harmonic theory of Allen and Feldman, in r²SCAN+rVV10 without spin, by our plane-wave PAW DFT code. That relaxed the cell's atoms again at its volume, to 0.003 eV/Å, and found its force constants by perturbation theory, at 500 eV and Γ. They were interpolated to 4×4×4 wavevectors, with the long-ranged forces of the Born charges. A mode's diffusivity sums its couplings to the others by the heat flux, and we gave that sum's delta function a Gaussian's standard deviation of 1.1 meV, which is four spacings of the lower half of the modes. The modes have Bose–Einstein statistics, and the structure is frozen at every temperature. Anharmonicity, the long free paths of sound waves, any electrons' heat and a film's interfaces are left out.", "known_error": "It usually reads low, and it failed its check on films. For about 55 bulk oxide glasses at room temperature, it gave a median 0.8 of the measured value, and 0.65 to 1.1 for eight in ten. About a quarter of those were measured as diffusivities, which we multiplied by our own heat capacities. For 19 oxide and nitride films the median was 0.8 too, but that range was 0.5 to 1.6, and it predicted the changes between one laboratory's films no better than assuming none. In–Zn and In–Ga–Zn oxides read 0.45 to 0.75, and no oxide of Hf or Zr could be checked. Other temperatures are nearly unchecked, and the cold values can be much lower still, as Si₃N₄'s was at 100 K.", "at_300_k_w_per_m_k": 0.948, "along_x_y_and_z_at_300_k_w_per_m_k": [0.935, 1.01, 0.9], "by_temperature_w_per_m_k": {"100 K": 0.516, "150 K": 0.693, "200 K": 0.81, "250 K": 0.891, "300 K": 0.948, "400 K": 1.02, "500 K": 1.06, "600 K": 1.08}}, "dielectric_response": {"method": "Perturbation theory in r²SCAN+rVV10 by our DFT code, on a shifted 2×2×2 mesh, with the ions' part from the harmonic modes at Γ. One soft mode can dominate that part in a cell.", "known_error": "These weren't themselves checked against measurements. In 356 oxide cells both constants were a median 2% above those of a method in VASP, whose static constant erred by about 25% against measured oxides. That one was 1.6 to 1.8 times too high for five of nine films with much La or Zr, and only 0.4 to 0.6 of the four highest measured constants, those of Nb₂O₅, SrTa₂O₆, LaLuO₃ and a bismuth borate.", "electronic_dielectric_constant": 3.61, "static_dielectric_constant": 11.5, "mean_born_charges_e": {"Ga": 2.96, "O": -1.98, "Zn": 2.26}}, "run_times": ["r²SCAN+rVV10 relaxation, perturbation theory with a field and Allen–Feldman sums in our DFT code (99 atoms): 568 s on 16 vCPUs (AMD EPYC)."]}